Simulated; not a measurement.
{"formula": "NaRaScSi2O7", "space_group": "P2_1/m", "property": "relaxed structure and formation energy", "method": {"name": "r²SCAN", "program": "dft", "known_error": "On oxides and halides in our tests, it missed measured formation enthalpies by 0.07 eV per atom and volumes by 1% on average."}, "notes": ["A learned potential took the relaxation's first steps, and DFT finished it. No distortion of lower symmetry was looked for, except any that an order of spins or orbitals brings, so the crystal may be unstable against one.", "The values with spin–orbit coupling rest on a further run, with no atom moved. All the others leave it out.", "The hull is built from a list of measured and predicted phases of these elements, in the same method. Most of those were relaxed by a learned potential and then loosely by DFT, which in a few left the potential's cell as it was.", "In our tests the cohesive energies of 22 transition metals missed by 0.4 eV per atom on average, and a compound carries its elements' errors in proportion.", "A label such as Si1 counts that element's sites, in the structure's order.", "Our list of phases has no other structure of this formula, so none was compared.", "Nearly all the compounds of Ra from which the hull is built are copies of like elements' compounds, so a missing competing phase is likelier than usual.", "Radium has no stable isotope, so this crystal is radioactive.", "The gap in r²SCAN is typically 20 to 30% too narrow, by our tests."], "values": {"formation_energy_eV_per_atom": -3.168, "energy_above_hull_meV_per_atom": 1, "cohesive_energy_eV_per_atom": 6.15, "band_gap_eV": 5.21, "gap_is_direct": false, "least_direct_gap_eV": 5.26, "density_g_per_cm3": 4.66, "volume_Å3_per_atom": 13.72, "magnetic_order": "none", "formation_energy_with_spin_orbit_eV_per_atom": -3.167, "band_gap_with_spin_orbit_eV": 5.21, "least_direct_gap_with_spin_orbit_eV": 5.26, "dimensions_of_bonding": 3, "is_polar": false, "nearest_neighbours_Å": {"Si–O": 1.61, "Sc–O": 2.03, "Na–O": 2.41, "Ra–O": 2.86}, "neighbours": {"Na": "8 O at 2.41 to 2.91 Å and 1 Si at 2.91 Å [4 more O at 3.46 to 3.53 Å]", "Ra": "11 O at 2.86 to 3.15 Å", "Sc": "6 O at 2.03 to 2.21 Å [ScO₆ octahedron, angles 85 to 95°]", "Si1 and Si2": "4 O at 1.61 to 1.67 Å [SiO₄ tetrahedron, angles 107 to 113°]", "O1": "2 Si at 1.66 and 1.67 Å (125° apart) and 1 Na at 2.63 Å", "O2": "1 Si at 1.63 Å, 1 Sc at 2.21 Å (Si–O–Sc 133°) and 3 Ra (2 at 2.86 and 1 at 3.03 Å)", "O3": "1 Si at 1.61 Å, 1 Sc at 2.03 Å (Si–O–Sc 167°) and 3 Na (1 at 2.41 and 2 at 2.91 Å)", "O4 and O5": "1 Si at 1.61 to 1.63 Å, 1 Sc at 2.06 to 2.16 Å (Si–O–Sc 144 to 169°), 1 Na at 2.67 to 2.87 Å and 2 Ra at 2.91 to 3.15 Å"}, "shortest_distances_of_other_pairs_Å": {"Si–Si": 2.96, "Na–Sc": 3.12, "Ra–Si": 3.33, "Sc–Si": 3.54, "Ra–Sc": 3.73, "Ra–Ra": 3.95}, "lowest_mixture_of_other_formulas": [{"formula": "NaScSiO4", "space_group": "Pnma", "share_of_atoms": 0.583, "formation_energy_eV_per_atom": -3.168, "structure_is_by_analogy": true}, {"formula": "RaSiO3", "space_group": "P2_12_12_1", "share_of_atoms": 0.417, "formation_energy_eV_per_atom": -3.17, "structure_is_by_analogy": true}], "energy_above_that_mixture_meV_per_atom": 1}, "structure": {"cell": {"a": 6.936, "b": 5.678, "c": 8.866, "beta": 109.44}, "sites": [["Na", "2e", 0.222, 0.25, 0.0091], ["Ra", "2e", 0.2094, 0.25, 0.5395], ["Sc", "2e", 0.7991, 0.25, 0.7354], ["Si", "2e", 0.5489, 0.25, 0.3168], ["Si", "2e", 0.8604, 0.25, 0.1564], ["O", "2e", 0.6195, 0.25, 0.1549], ["O", "2e", 0.7522, 0.25, 0.476], ["O", "2e", 0.8631, 0.25, 0.9757], ["O", "4f", 0.033, 0.51, 0.7514], ["O", "4f", 0.4143, 0.0159, 0.3079]], "relaxed_in": "r²SCAN", "before_relaxation": {"source": "a guess, made by putting other elements into another crystal's structure, with its cell estimated from like compounds, by learned potentials and a fit to DFT's volumes", "space_group": "P2_1/m", "cell": {"a": 6.974, "b": 5.725, "c": 8.923, "beta": 109.54}, "sites": [["Na", "2e", 0.2254, 0.25, 0.0122], ["Ra", "2e", 0.2142, 0.25, 0.5475], ["Sc", "2e", 0.7987, 0.25, 0.7386], ["Si", "2e", 0.5475, 0.25, 0.3143], ["Si", "2e", 0.8671, 0.25, 0.1589], ["O", "2e", 0.628, 0.25, 0.1587], ["O", "2e", 0.7427, 0.25, 0.4784], ["O", "2e", 0.8677, 0.25, 0.9786], ["O", "4f", 0.0273, 0.5107, 0.7497], ["O", "4f", 0.4124, 0.0167, 0.2995]]}}, "notes_on_the_results": {"notes": ["Through its 8 O, Na shares faces with 1 Sc and 1 Si, edges with 2 Na, 2 Ra, 2 Sc and 2 Si, and corners with 2 Na, 4 Ra and 2 Si. Through its 11 O, Ra shares faces with 2 Ra and 3 Sc, edges with 2 Na, 2 Ra, 1 Sc and 4 Si, and corners with 4 Na, 2 Ra and 3 Si. Through its 6 O, Sc shares faces with 1 Na and 3 Ra, edges with 2 Na and 1 Ra, and corners with 6 Si. Through its 4 O, Si1 shares a face with 1 Na, edges with 3 Ra, and corners with 1 Ra, 3 Sc and 1 Si (Si–O–Si 125°). Through its 4 O, Si2 shares edges with 2 Na and 1 Ra, and corners with 2 Na, 2 Ra, 3 Sc and 1 Si (Si–O–Si 125°).", "The formation energy is relative to bcc Na, bcc Ra, hcp Sc (ferromagnetic in r²SCAN, unlike the real metal; the moments lower that metal by about 40 meV per Sc atom), diamond Si and O₂ molecules.", "The relaxed crystal is itself among the listed phases, one built by analogy with a form of NaBaScSi₂O₇.", "No moments survive from a start with parallel spins.", "The band gap is indirect, from the zone-boundary point k = (0.5, 0, 0) to Γ. The least direct gap lies at Γ. Here k is in the reciprocal axes of the conventional cell."]}, "run_times": {"relaxation_and_ground_state": ["The learned potential PET-MAD, first guess at the structure, which DFT may not use (24 atoms): 16 s on 4 vCPUs (AMD EPYC).", "r²SCAN single point, 2 runs (24 atoms): 21 s (36 k-points, spin-polarised) and 25 s (120 k-points) on 16 vCPUs (Intel Xeon).", "r²SCAN single point (24 atoms, 24 k-points): 26 s on 4 vCPUs (Intel Xeon).", "r²SCAN relaxation (24 atoms, 36 k-points, 11 steps): 47 s on 16 vCPUs (AMD EPYC).", "r²SCAN single point with band energies, 2 runs (24 atoms, 36 k-points): 20 s (bands at 21 k-points) and 25 s (bands at 76 k-points) on 16 vCPUs (Intel Xeon).", "r²SCAN+SOC single point with band energies (24 atoms, 24 k-points, bands at 11 k-points): 48 s on 16 vCPUs (Intel Xeon).", "Together these used 52 vCPU-minutes."]}}